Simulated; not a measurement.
{"formula": "ScRh2Ir", "space_group": "Cmmm", "property": "relaxed structure and formation energy", "method": {"name": "r²SCAN", "program": "dft", "known_error": "On alloys and other crystals with few anions or none in our tests, it missed measured formation enthalpies by 0.05 eV per atom and volumes by 1.5% on average. Its competing phases and elements may have used any of our builds. Put on one zero, their energies agreed within 0.13 meV per atom in nine of ten, but about one magnetic run in fifty ended in another state."}, "notes": ["A learned potential took the relaxation's first steps, and DFT finished it. No distortion of lower symmetry was looked for, except any that an order of spins or orbitals brings, so the crystal may be unstable against one.", "The values with spin–orbit coupling rest on a further run, with no atom moved. All the others leave it out.", "The hull is built from a list of measured and predicted phases of these elements, in the same method. Most of those were relaxed by a learned potential and then loosely by DFT, which in a few left the potential's cell as it was.", "In our tests the cohesive energies of 22 transition metals missed by 0.4 eV per atom on average, and a compound carries its elements' errors in proportion.", "The states at the Fermi level are averaged over about 0.1 eV.", "The formation energy is relative to hcp Sc (ferromagnetic in r²SCAN, unlike the real metal; the moments lower that metal by about 40 meV per Sc atom), fcc Rh and fcc Ir.", "Our list of phases has no other structure of this formula, so none was compared."], "structure": {"cell": {"a": 5.552, "b": 7.513, "c": 2.843}, "sites": [["Sc", "2a", 0, 0, 0], ["Rh", "4f", 0.25, 0.25, 0.5], ["Ir", "2b", 0.5, 0, 0]], "relaxed_in": "r²SCAN", "before_relaxation": {"source": "a calculated one from the Alexandria database", "space_group": "Cmmm", "cell": {"a": 5.614, "b": 7.564, "c": 2.865}, "sites": [["Sc", "2a", 0, 0, 0], ["Rh", "4f", 0.25, 0.25, 0.5], ["Ir", "2b", 0.5, 0, 0]]}}, "values": {"formation_energy_eV_per_atom": -0.571, "energy_above_hull_meV_per_atom": 86, "cohesive_energy_eV_per_atom": 6.08, "band_gap_eV": 0.0, "states_at_fermi_level_per_eV_per_atom": 0.73, "unenhanced_sommerfeld_coefficient_mJ_per_K2_per_mol_of_atoms": 1.73, "density_g_per_cm3": 12.41, "volume_Å3_per_atom": 14.82, "magnetic_order": "none", "formation_energy_with_spin_orbit_eV_per_atom": -0.572, "band_gap_with_spin_orbit_eV": 0.0, "states_at_fermi_level_with_spin_orbit_per_eV_per_atom": 0.74, "dimensions_of_bonding": 3, "is_polar": false, "nearest_neighbours_Å": {"Rh–Ir": 2.73, "Sc–Rh": 2.73}, "neighbours": {"Sc": "8 Rh at 2.73 Å, 2 Ir at 2.78 Å and 2 Sc at 2.84 Å [cuboctahedron]", "Rh": "4 Sc at 2.73 Å, 4 Ir at 2.73 Å and 4 Rh (2 at 2.78 and 2 at 2.84 Å) [cuboctahedron]", "Ir": "8 Rh at 2.73 Å, 2 Sc at 2.78 Å and 2 Ir at 2.84 Å [cuboctahedron]"}, "lowest_mixture_of_other_formulas": [{"formula": "Sc2Rh5Ir", "space_group": "Pbam", "share_of_atoms": 0.615, "formation_energy_eV_per_atom": -0.653, "structure_is_from": "Alexandria"}, {"formula": "ScIr2", "space_group": "P6_3/mmc", "share_of_atoms": 0.231, "formation_energy_eV_per_atom": -0.848, "structure_is_from": "OQMD"}, {"formula": "ScRh6Ir", "space_group": "Fm-3m", "share_of_atoms": 0.154, "formation_energy_eV_per_atom": -0.389, "structure_is_from": "OQMD"}], "energy_above_that_mixture_meV_per_atom": 86}, "notes_on_the_results": {"notes": ["The ScIr₂ in the mixture lies 37 meV per atom below a measured form, which is in space group Fd-3m (COD 2310175).", "No lower state came from starting with parallel or opposed spins."]}, "run_times": {"relaxation_and_ground_state": ["The learned potential PET-MAD, first guess at the structure, which DFT may not use (4 atoms): 15 s on 4 vCPUs (AMD EPYC).", "r²SCAN single point, 12 runs: from 5 s (4 atoms, 588 k-points, light settings) to 23 s (8 atoms, 288 k-points, spin-polarised, light settings) on 4 vCPUs (AMD EPYC), summing to 2.5 min.", "r²SCAN relaxation (4 atoms, 640 k-points, 5 steps): 14 s on 4 vCPUs (AMD EPYC).", "r²SCAN relaxation (4 atoms, 3,456 k-points, 5 steps): 17 s on 16 vCPUs (AMD EPYC).", "r²SCAN single point with band energies (4 atoms, 686 k-points, bands at 557 k-points): 14 s on 4 vCPUs (AMD EPYC).", "r²SCAN single point with density of states (4 atoms, 2,662 k-points): 27 s on 4 vCPUs (AMD EPYC).", "r²SCAN+SOC single point with density of states (4 atoms, 2,662 k-points): 29 s on 16 vCPUs (AMD EPYC).", "Together these used 27 vCPU-minutes."]}}